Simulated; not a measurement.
{"material": "CaCu4In", "structure_type": "space group F-43m", "space_group": "F-43m (216)", "method": "Plane-wave PAW DFT, on a perfect, fully ordered crystal. r²SCAN, PBEsol and RPBE each relaxed it at 0 K within its space group, and searched its primitive cell for a lower electronic or magnetic state. Each keeps its own lattice. The main method is r²SCAN, whose lattice and moments any further method takes, with no such search. Spin–orbit coupling is left out unless it's named. Each film or square line is a flawless single crystal at 295 K, with the bulk's bands, and with walls that are assumed to scatter every electron diffusely. Grain boundaries, liners, surface states and confinement are left out, so the narrowest widths only show that model's limit. It's solved in the relaxation-time approximation, in which each state takes the transport time of the nearest patch of the Fermi surface in the bulk's full Boltzmann solution for scattering by phonons. A mean is over 192 evenly spread orientations, as for long grains in series.", "lab_check": "This model passed its lab check on elemental metals' films. With diffuse faces the main method differed from 16 measured rises in resistivity of thin single-crystal films, of 6 elemental metals and nearly all from one laboratory, by 39% on average (12 too low), where our limit for passing is 50%, and gave about half of the one magnet's. It differed from 12 less certain values by a factor of 1.5 on average. An earlier study of this model missed a stricter limit on more films. Lines are unchecked. No compound has a firm check.", "conventional_cell_by_method": {"r²SCAN": {"a_A": 7.1863}, "PBEsol": {"a_A": 7.1372}, "RPBE": {"a_A": 7.3801}}, "primitive_cell_in_r²SCAN": {"vectors_A": [[0.0, 3.5931, 3.5931], [3.5931, 0.0, 3.5931], [3.5931, 3.5931, 0.0]], "fractional_sites": [["Ca", 0.0, 0.0, 0.0], ["Cu", 0.6243, 0.6243, 0.6243], ["Cu", 0.6243, 0.6243, 0.1272], ["Cu", 0.6243, 0.1272, 0.6243], ["Cu", 0.1272, 0.6243, 0.6243], ["In", 0.25, 0.25, 0.25]]}, "largest_difference_from_a_fuller_solution_on_the_Cartesian_axes_at_5_to_20_nm_percent": {"r²SCAN": 0.5, "PBEsol": 0.4, "RPBE": 0.5, "r²SCAN with spin–orbit coupling": 0.5}, "widths_nm": [2, 3, 4, 5, 7, 10, 15, 20, 30, 50], "mean_resistivity_uohm_cm": {"r²SCAN": {"bulk": 14.3, "film": [42.4, 33.8, 29.3, 26.4, 23.1, 20.4, 18.3, 17.3, 16.2, 15.4], "line": [75.1, 55.1, 45.0, 38.9, 31.8, 26.4, 22.2, 20.1, 18.1, 16.5]}, "PBEsol": {"bulk": 13.3, "film": [40.6, 32.3, 27.9, 25.1, 21.8, 19.3, 17.2, 16.2, 15.2, 14.4], "line": [72.8, 53.3, 43.4, 37.4, 30.4, 25.2, 21.1, 19.0, 17.0, 15.4]}, "RPBE": {"bulk": 15.2, "film": [43.6, 34.9, 30.3, 27.4, 24.0, 21.3, 19.2, 18.1, 17.1, 16.3], "line": [76.7, 56.5, 46.2, 40.0, 32.8, 27.4, 23.1, 21.0, 18.9, 17.3]}, "r²SCAN with spin–orbit coupling": {"bulk": 14.5, "film": [42.8, 34.2, 29.6, 26.8, 23.4, 20.7, 18.6, 17.5, 16.5, 15.6], "line": [75.7, 55.7, 45.5, 39.3, 32.2, 26.7, 22.5, 20.4, 18.3, 16.7]}}, "least_and_most_of_the_orientations_tried_in_r²SCAN_uohm_cm": {"film": {"5 nm": [22.2, 30.7], "10 nm": [18.7, 22.1], "20 nm": [16.6, 17.9]}, "line": {"5 nm": [34.1, 43.8], "10 nm": [24.8, 28.5], "20 nm": [19.5, 20.9]}}, "by_top_face_in_r²SCAN_uohm_cm": {"(001), with the current along [110]": {"film": {"5 nm": 22.2, "10 nm": 18.7, "20 nm": 16.6}, "line": {"5 nm": 37.2, "10 nm": 25.6, "20 nm": 19.8}}, "(001), with the current at right angles to [110]": {"film": {"5 nm": 22.2, "10 nm": 18.7, "20 nm": 16.6}, "line": {"5 nm": 37.2, "10 nm": 25.6, "20 nm": 19.8}}, "(110), with the current along [1-10]": {"film": {"5 nm": 30.7, "10 nm": 22.1, "20 nm": 17.9}, "line": {"5 nm": 37.2, "10 nm": 25.6, "20 nm": 19.8}}, "(110), with the current at right angles to [1-10]": {"film": {"5 nm": 27.6, "10 nm": 20.8, "20 nm": 17.3}, "line": {"5 nm": 36.4, "10 nm": 25.5, "20 nm": 19.8}}, "(111), with the current along [10-1]": {"film": {"5 nm": 27.2, "10 nm": 20.6, "20 nm": 17.3}, "line": {"5 nm": 37.5, "10 nm": 25.8, "20 nm": 19.9}}, "(111), with the current at right angles to [10-1]": {"film": {"5 nm": 27.2, "10 nm": 20.6, "20 nm": 17.3}, "line": {"5 nm": 41.0, "10 nm": 27.3, "20 nm": 20.5}}}, "mean_resistivity_of_a_10_nm_line": {"range_across_methods_as_percent_of_their_mean": 8.4, "over_copper's_in_the_same_functional": {"r²SCAN": 3.25, "PBEsol": 3.14, "RPBE": 3.16, "r²SCAN with spin–orbit coupling": 3.29}}, "mean_resistivity_of_a_5_nm_line": {"range_across_methods_as_percent_of_their_mean": 6.9, "over_copper's_in_the_same_functional": {"r²SCAN": 2.68, "PBEsol": 2.6, "RPBE": 2.59, "r²SCAN with spin–orbit coupling": 2.71}}, "run_times": ["r²SCAN relaxation of the crystal, with a search for lower electronic states, in the DFT code (6 atoms): 78 s on 32 vCPUs (Intel Xeon).", "PBEsol relaxation of the crystal, with a search for lower electronic states, in the DFT code (6 atoms): 114 s on 32 vCPUs (Intel Xeon).", "RPBE relaxation of the crystal, with a search for lower electronic states, in the DFT code (6 atoms): 30 s on 32 vCPUs (AMD EPYC).", "r²SCAN phonons and phonon-limited resistivity, in the DFT code (6 atoms): 721 s on 32 vCPUs (AMD EPYC).", "PBEsol phonons and phonon-limited resistivity, in the DFT code (6 atoms): 454 s on 32 vCPUs (Intel Xeon).", "RPBE phonons and phonon-limited resistivity, in the DFT code (6 atoms): 53 s on one H100.", "r²SCAN with spin–orbit coupling phonons and phonon-limited resistivity, in the DFT code (6 atoms): 286 s on one H100."]}